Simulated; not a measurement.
{"formula": "MoZn7", "space_group": "Fm-3m", "property": "orbital make-up of the electronic states", "method": {"name": "r²SCAN, with Löwdin's projections of the states", "program": "our DFT code", "known_error": "In our tests on 61 crystals, our DFT code and VASP agreed within 0.05 eV on a centre and 1 point on a share nine times in ten, but another choice of orbitals often changes a share by 10 to 60% of itself, and typically moves a centre by 0.1 eV, or by 0.3 for an early metal's d and 0.7 for a metal's p."}, "notes": ["Our DFT code projects the states on free atoms' orbitals, made orthogonal by Löwdin's method, and our own script averages over energy, so counts and shares are approximate.", "A shell's centre is the mean energy of the middle 80% of its filled states, over all its element's atoms, and its marks are the means around their 10% and 90% points. Its count includes its share of the bonds, so a formally empty shell has one too.", "In our tests against measurement (in arXiv:1505.05245 and arXiv:2007.11150), r²SCAN put the d states of Zn and Cd 1.6 to 3.2 eV too high.", "Energies are from the Fermi level, and states are counted down to −17 eV. A shell may have gaps between its marks, so its centre is a mean and needn't be a level. Weight in a distant band can pull a mark far out, and the centre too.", "Densities of states are of both spins, and are converged to about 5%, except beside narrow peaks and in dips. Those at the Fermi level are averaged over about 0.1 eV, so beside a steep edge they take in its tail."], "caution": "Some of these results are doubtful; see the notes after them.", "values": {"filled_shells": {"Mo 4d": {"electrons_per_atom": 6.4, "centre_eV": -1.85, "lower_mark_eV": -5.5, "upper_mark_eV": -0.7}, "Zn 3d": {"electrons_per_atom": 10.0, "centre_eV": -7.66, "lower_mark_eV": -8.4, "upper_mark_eV": -7.1}}, "states_at_the_fermi_level_per_eV_per_atom": 0.27, "mean_states_per_eV_per_atom_in_ranges_from_the_fermi_level": {"−1.5 to 0 eV": 0.48, "−0.3 to 0 eV": 0.24, "0 to 0.3 eV": 0.31, "0 to 1.5 eV": 0.35}, "shares_at_the_fermi_level_percent": {"Mo 4d": 45, "Zn 3d": 3, "the rest": 52}, "states_at_the_fermi_level_per_eV_per_atom_of_its_element": {"Mo 4d": 0.99, "Zn 3d": 0.008}}, "structure": {"cell": {"a": 7.703}, "sites": [["Mo", "4a", 0, 0, 0], ["Zn", "4b", 0.5, 0.5, 0.5], ["Zn", "24d", 0, 0.25, 0.25]], "relaxed_in": "r²SCAN", "starting_structure": "a calculated one from the Materials Project"}, "ground_state": {"method": "r²SCAN", "program": "our DFT code", "energy_above_hull_meV_per_atom": 23, "magnetic_order": "none"}, "notes_on_the_results": {"notes": ["Within 1.5 eV of the Fermi level the density of states, per eV and atom and averaged over about 0.1 eV, is highest (1.16) at −1.40 eV. It stays above half of that from −1.73 to −1.02 eV. Within 1.5 eV of the Fermi level it is lowest (0.15) at −0.70 eV.", "The rest of the states lies in shells that aren't named, such as most elements' outer s, or in no orbital, as between the atoms. At the Fermi level it is so large that the named shells are a poor description. Most metals' empty p shells aren't projected on, so their neighbours' counts and shares take in part of that weight."]}, "run_times": {"this_property": ["Our DFT code, r²SCAN single point with density of states (8 atoms, 8×8×8 k-mesh, 15×15×15 k-mesh for the density of states): 11 s on 4 vCPUs (AMD EPYC)."]}}